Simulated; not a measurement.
{"formula": "MoAlSb", "space_group": "I4mm", "property": "optical response and colour of a metal", "method": {"name": "r²SCAN", "program": "dft", "known_error": "In our tests on 21 metals, its reflectance near 633 nm missed the measured one by 4 percentage points in the median, but by 19 to 28 in copper, TiN and AuAl₂, and in an earlier test by 38 in VN."}, "notes": ["The spectrum is that of independent particles, without local fields or spin–orbit coupling. The free electrons' damping isn't calculated, but taken as 0.1 eV. The transitions between bands are smeared by 0.1 eV, and their lifetimes, which would smooth peaks and dips, are left out.", "A reflectance is a flat surface's at normal incidence, and the colour is that of its mirror reflection in daylight. They and ε are means over polarisations. The film is free-standing and has that mean ε, and the sunlight is AM1.5G. The sphere is far smaller than the wavelength, and a value for a range is a mean over photon energy."], "caution": "Some of these results are doubtful; see the notes after them.", "values": {"unscreened_plasma_energy_of_free_electrons_eV": null, "polarisation_of_plasmon_and_onset": "none, as they are those of the mean ε", "lowest_plasmon_eV": null, "interband_onset_eV": null, "reflectance_percent": {"450 nm": 51, "550 nm": 53, "633 nm": 52, "650 nm": 51}, "permittivity_at_633_nm": {"ε1": 35, "ε2": 15}, "interband_ε2": {"0.5 eV": 4.9, "0.75 eV": 4.4, "1 eV": 4.7, "1.25 eV": 7.1, "1.5 eV": 8.3, "2 eV": 19, "3 eV": 22, "5 eV": 22}, "colour_CIELAB": {"L*": 78, "a*": 0, "b*": 2, "C*": 2}, "sunlight_absorbed_by_an_opaque_piece_percent": 51, "daylight_through_a_10_nm_film_percent": 15, "width_of_hyperbolic_range_eV": 0.0, "absorption_of_a_small_sphere_in_water_um2_per_um3": {"400 to 700 nm": 5.0, "700 to 1350 nm": 1.1}, "mean_interband_ε2_from_800_to_2500_nm": 5.8}, "structure": {"cell": {"a": 3.453, "c": 8.577}, "sites": [["Mo", "2a", 0, 0, 0], ["Al", "2a", 0, 0, 0.3419], ["Sb", "2a", 0, 0, 0.6636]], "relaxed_in": "r²SCAN", "starting_structure": "a calculated one from the Alexandria database"}, "ground_state": {"method": "r²SCAN", "program": "dft", "energy_above_hull_meV_per_atom": 87, "magnetic_order": "none"}, "notes_on_the_results": {"notes": ["In this method it is a semimetal, whose few free carriers depend on how the Fermi level is smeared. Their plasma energy comes out about 1.2 eV (1.2 across c and 1.3 along c), which is too rough to count as a value, and the plasmon gets none either.", "Up to 8 eV, the mean ε₂ of the transitions between bands has local peaks of 27 at 2.2 eV, 31 at 3.2 eV and 24 at 4.5 eV. It is already over 1 at 0.3 eV, the lowest energy that is looked at, so no onset is given.", "At 633 nm, depending on the polarisation, it reflects 49% across c and 59% along c, a contrast of 9 points by the unrounded values.", "Between 0.5 and 5 eV, a small sphere of it in water absorbs with its most prominent peak at 3.68 eV, where its cross-section for each volume is 19 μm² per μm³ and ε is 0.65 + 15i for the polarisation that absorbs most. The sphere's plasmon needs ε₁ near −3.5 and a small ε₂.", "From 4.64 eV to 5.42 eV, ε₁ is negative for one polarisation and positive for another, and that is the widest of several such stretches. But to count as hyperbolic it has to be larger in size than ε₂ in both, and no such range is 0.05 eV wide. Within that stretch it comes nearest at 5.19 eV, where ε is −7.2 + 23i across c and 7.0 + 22i along c."]}, "run_times": {"this_property": ["r²SCAN single point with independent-particle optics (3 atoms, 1,125 k-points, 38 bands, k·p interpolation between the k-points): 25 s on 4 vCPUs (AMD EPYC)."]}}